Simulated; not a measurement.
{"formula": "Ag2MnInSe4", "space_group": "I-4", "property": "Bader charges", "method": {"name": "r²SCAN+rVV10, with Bader's analysis of the density", "program": "our DFT code", "known_error": "In our tests on over 100 crystals, our DFT code's and VASP's mean charges of an element differed by 0.01 e in the median, and by about 0.3 e at most, in perchlorates, where our DFT code's match a calculation with all the electrons."}, "notes": ["A Bader charge is not an oxidation state: in a salt it's usually smaller, and in an alloy it also counts how the atoms share the space.", "Our own script averages the atoms' charges, and gives any maximum of the density on a bond between two like atoms of a non-metal or metalloid to those atoms.", "Electrons between the atoms, as in an electride, count as an atom's unless the density has a maximum there.", "The remaining notes are on the crystal's structure and ground state.", "Without a U, r²SCAN+rVV10 can turn an insulating sulfide or selenide with moments into a metal, as r²SCAN did GaV₄S₈ in our tests, though most such metals had no gap in HSE06 either.", "r²SCAN+rVV10 can give a metal moments that are too large, or that the real one lacks, and can choose the wrong order."], "caution": "The crystal's structure or ground state is in some doubt; see the notes after the results.", "structure": {"cell": {"a": 6.005, "c": 11.556}, "sites": [["Ag", "2a", 0, 0, 0], ["Ag", "2c", 0, 0.5, 0.25], ["Mn", "2b", 0, 0, 0.5], ["In", "2d", 0, 0.5, 0.75], ["Se", "8g", 0.2385, 0.2404, 0.6201]], "relaxed_in": "r²SCAN+rVV10", "starting_structure": "a calculated one from the Alexandria database"}, "values": {"mean_charges_e": {"Ag": 0.35, "Mn": 1.12, "In": 1.13, "Se": -0.74}, "mean_basin_volumes_Å3": {"Ag": 23.0, "Mn": 14.6, "In": 20.9, "Se": 31.7}}, "ground_state": {"method": "r²SCAN+rVV10", "program": "our DFT code", "energy_above_hull_meV_per_atom": 57, "magnetic_order": "ferromagnetic"}, "notes_on_the_results": {"notes": ["The remaining notes are on the crystal's structure and ground state.", "The Mn ions lie on a symmetry axis and, by a rough count from the net moment, may have their d level partly filled. Uniform strains that split it led to no clearly lower state, but no run started from a Jahn–Teller distortion that alternates from ion to ion. So r²SCAN+rVV10 could have missed a gap that needs such a distortion, or an order of the orbitals or charges."]}, "run_times": {"this_property": ["Our DFT code, r²SCAN+rVV10 single point with Bader charges (8 atoms, 432 k-points, spin-polarised): 56 s on 16 vCPUs (AMD EPYC)."]}}